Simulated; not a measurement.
{"formula": "Fe3Si", "space_group": "Fm-3m", "property": "the elastic constants, and the bulk, shear and Young's moduli", "method": {"name": "small strains, starting from the crystal as relaxed in rVV10", "program": "VASP 6.6.1", "run_in": "rVV10", "as_run": ["VASP strained the relaxed crystal, in rVV10."], "in_general": "The cell is strained slightly along each independent direction, its atoms are relaxed, and the elastic constants are read from the stresses, in the ground state's own method and magnetic order. The moduli are Hill's means for a dense polycrystal at 0 K. They say how a perfect crystal gives at first, and nothing of when it yields or breaks. Our DFT code, VASP or ABINIT gives the forces and stresses, and our own scripts fit the constants to them. Outside our DFT code they also relax the atoms, and they correct VASP's stress for its cutoff."}, "notes": ["VASP strained the relaxed crystal, in rVV10."], "values": {"bulk_modulus_in_GPa": 203, "shear_modulus_in_GPa": 99, "Young's_modulus_in_GPa": 255}, "structure": {"cell": {"a": 5.616}, "sites": [["Fe", "4a", 0, 0, 0], ["Fe", "8c", 0.25, 0.25, 0.25], ["Si", "4b", 0.5, 0.5, 0.5]], "relaxed_in": "rVV10", "starting_structure": "a measured one from the Crystallography Open Database"}, "notes_on_the_results": {"notes": ["Elastic constants in GPa (atoms relaxed under strains of about 2%): C₁₁ = 275, C₁₂ = 167, C₄₄ = 148.", "A polycrystal, by Hill's mean: bulk modulus 203 GPa, shear modulus 99.0 GPa, Young's modulus 255 GPa, Poisson's ratio 0.29."]}, "run_times": {"this_calculation": ["The learned potential PET-OMat, finite-difference Hessian to precondition DFT's relaxation, 3 runs (4 atoms): 1 to 13 s each on 4 vCPUs (AMD EPYC), summing to 26 s.", "VASP, rVV10 relaxation in a fixed cell for the elastic constants, 3 runs (4 atoms, 19×19×19 k-mesh, spin-polarised): from 2.1 min (1 step) to 15 min (3 steps) on 16 vCPUs, summing to 30 min.", "Together these used 8.1 vCPU-hours."]}}